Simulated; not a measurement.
{"formula": "MoMn2PtN", "space_group": "P4/mmm", "property": "magnetocrystalline anisotropy and orbital moments", "method": {"name": "r²SCAN with spin–orbit coupling, in the projected form, by second variation, summed by tetrahedra, without the spins' canting", "program": "dft", "known_error": "On 20 ferromagnetic metals in our tests, given their measured structures and orders, it had the measured easy direction for 16 and the anisotropy constant within a factor of two for 10, but another order can reverse its sign. r²SCAN has no unique form for spins that can tilt. On 60 random magnets with small cells, in the DFT code but with smearing, older PAW data and coarser k-meshes, the spin–orbit part in its multicollinear form, which we trust less, differed from the projected form's by a median of 21%, and had the other sign for 6."}, "notes": ["In the calculated order, spins are opposed in all of the Mn–Mn pairs at 2.81 Å and in none at 3.98 Å. The real crystal's pattern can be another.", "With so heavy an element, second variation can be a third off a self-consistent result.", "The anisotropy is for 0 K, and includes the dipolar energy. We haven't tested the orbital moments against measurements.", "The remaining notes are on the crystal's structure and ground state.", "r²SCAN can give a metal moments that are too large, or that the real one lacks, and can choose the wrong order.", "r²SCAN's large moments on Mn made several metals' volumes over 5% too large in our tests."], "caution": "The crystal's structure or ground state is in some doubt; see the notes after the results.", "structure": {"cell": {"a": 3.976, "c": 4.085}, "sites": [["Mo", "1a", 0, 0, 0], ["Mn", "2e", 0, 0.5, 0.5], ["Pt", "1c", 0.5, 0.5, 0], ["N", "1b", 0, 0, 0.5]], "relaxed_in": "r²SCAN", "starting_structure": "a calculated one from the Alexandria database"}, "values": {"anisotropy_constant_MJ_per_m3": 4.01, "anisotropy_energy_meV_per_magnetic_atom": 0.81, "easy_axis": "c", "direction_is_clear_of_the_k_point_error": true, "orbital_moments_μB": {"spins along c": {"Mn": 0.007}, "spins along a": {"Mn": 0.023}}}, "ground_state": {"method": "r²SCAN", "program": "dft", "energy_above_hull_meV_per_atom": 139, "magnetic_order": "antiferromagnetic", "kind_of_order_is_decided_in_this_method": false}, "notes_on_the_results": {"notes": ["Spin–orbit coupling is added to the collinear state by second variation. In r²SCAN the spin moments within atomic spheres are Mn ±3.21 μB.", "The easy axis is c. Spins at right angles to it, along a, cost 0.81 meV per magnetic atom more, so K = 4.01 MJ/m³, to within about 0.33 from the k-points and how they are summed.", "In meV per magnetic atom, the energy along a less that along c is made of +0.87 from spin–orbit coupling in second variation with smearing, −0.13 from removing the smearing and +0.07 from the dipolar fields between the atoms (without a sample's shape). Half the change in each element's spin–orbit energy is Mo +0.11, Mn −0.30, Pt +1.05, N +0.00. That splits what two elements cause together equally between them, and would add up to the first part if second order were exact.", "Orbital moments are means over a site's atoms, projected on orthogonalised (Löwdin) atomic orbitals, in second variation, and positive where parallel to the atom's spin.", "The dipolar part is summed over the spin density of the run without spin–orbit coupling. It leaves out each atom's field on itself, taking an atom to be all the points that lie nearest to it.", "In its projected form, r²SCAN sees the spin density only along the direction that is being tested, so a tilt of the spins away from that direction has no exchange field. Symmetry lets the spins cant when they lie along some of these directions. The projected form leaves out the energy of that canting, which can exceed the whole anisotropy, and reverse its sign.", "The finest k-mesh has 18,522 points. The directions' energies are summed on it by tetrahedra, which have no smearing but converge more slowly with the k-mesh. The density, the spin and orbital moments and the elements' shares have a Gaussian smearing of 0.1 eV. The PAW data and the cutoff, of 627 eV, are the defaults of the DFT code.", "The remaining notes are on the crystal's structure and ground state.", "The magnetic order is undecided, since the lowest states are too close to rank with confidence.", "Against the structure on which the magnetic orders were first compared, the lowest one's relaxation strains the crystal by up to 2.0%."]}, "run_times": {"this_property": ["r²SCAN single point (5 atoms, 686 k-points, spin-polarised): 26 s on 4 vCPUs (Intel Xeon).", "NumPy and SciPy, dipolar sum over the spin density: 3 s on 4 vCPUs (Intel Xeon).", "r²SCAN single point with force-theorem magnetic anisotropy, continued from the converged state, 2 runs (5 atoms, 686 k-points, spin-polarised): 2.9 min (5,488-point k-mesh for the non-self-consistent bands) and 7.8 min (18,522-point k-mesh for the non-self-consistent bands) on 4 vCPUs (Intel Xeon).", "Together these used 45 vCPU-minutes."]}}